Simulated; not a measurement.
{"formula": "MnSe", "space_group": "P6_3mc", "property": "surface energy and band edges", "of": {"face": "(1 1 -2 0)", "termination": "MnSe, with MnSe at 2.08 Å beneath it as cut"}, "method": {"name": "r²SCAN on a slab, with HSE06 for the band edges that are marked so", "program": "dft", "known_error": "Magnets with a gap are untested, and on ten faces of other crystals ionisation energies were on average 0.8 eV too low in r²SCAN and 0.4 eV off in HSE06, and up to 1.7 and 1.1 too low."}, "notes": ["The slab was started in the crystal's magnetic order, and no other was tried at the face.", "The band edges are the crystal's own, and leave out the face's states in the gap.", "The moments are sizes, for each element's outermost atoms, however deep those lie. Each is within a sphere whose radius is about 0.4 of its atom's shortest bond, so a change in that bond at the face changes the value by that alone.", "The cut breaks 8.3 Mn–Se (2.53 Å) bonds per nm², for the two new faces together.", "The slab's atoms weren't shaken in DFT, so any distortion that orders the orbitals at the face may have been missed. In our tests with a U on six faces whose ions have a choice of orbitals, shaking lowered two surface energies, by 12 and 23%.", "The slab is bare and stoichiometric. A learned potential (PET-OMat) chose its cut and starting positions, from which r²SCAN relaxed it, with its middle held. A reconstruction may have been missed.", "The remaining notes are on the crystal's structure and ground state.", "r²SCAN can choose the wrong magnetic order, or give one to a crystal that really has none."], "caution": "The crystal's structure or ground state is in some doubt; see the notes after the results.", "structure": {"cell": {"a": 4.133, "c": 6.767}, "sites": [["Mn", "2b", "1/3", "2/3", 0], ["Se", "2b", "1/3", "2/3", 0.3746]], "relaxed_in": "r²SCAN", "starting_structure": "a measured one from the Crystallography Open Database", "slab": {"atoms": 40, "thickness_A": 20.8, "surface_cell": {"a": 6.77, "b": 7.12, "gamma": 90.0}}}, "values": {"surface_energy_J_per_m2": 0.48, "ionisation_energy_eV": 6.01, "electron_affinity_eV": 3.63, "ionisation_energy_hse06_eV": 6.6, "electron_affinity_hse06_eV": 3.32, "gap_at_face_eV": 2.28, "filled_surface_states_above_valence_top_eV": 0.1, "tensile_surface_stress_averaged_over_directions_N_per_m": 0.2, "outer_atoms_move_out_from_slab_middle_A": {"Mn": -0.59, "Se": 0.14}, "moment_within_spheres_of_topmost_atoms_μB": {"Mn": 4.25}, "their_moment_within_spheres_in_the_crystal_μB": {"Mn": 4.26}}, "ground_state": {"method": "r²SCAN", "program": "dft", "energy_above_hull_meV_per_atom": 0, "magnetic_order": "antiferromagnetic"}, "notes_on_the_results": {"notes": ["The remaining notes are on the crystal's structure and ground state.", "In its magnetic order, a distortion strains the crystal by up to 0.5%, which is averaged out in the structure that is given.", "Without a U, the gap in r²SCAN of a compound with moments on an open d shell can be several times too narrow."]}, "run_times": {"this_property": ["The learned potential PET-OMat, first guess at the structure, which DFT may not use (8 atoms): 9 s on 4 vCPUs (AMD EPYC).", "The learned potential PET-OMat, screening and relaxations of candidate slabs, 4 runs (at most 96 atoms): from 36 s (1 face) to 4.9 min (12 faces) on 16 vCPUs, summing to 7.2 min.", "r²SCAN relaxation in a fixed cell, 4 runs (spin-polarised, cell with vacuum): from 26 s (16 atoms, 12 k-points, 5 steps) to 57 s (40 atoms, 9 k-points, 4 steps) on 16 vCPUs (AMD EPYC), summing to 2.9 min.", "r²SCAN single point, 8 runs (spin-polarised): from 8 s (8 atoms, 54 k-points) to 96 s (24 atoms, 15 k-points, cell with vacuum) on 4 vCPUs (AMD EPYC), summing to 4.4 min.", "r²SCAN single point, 10 runs (spin-polarised): from 24 s (24 atoms, 15 k-points, cell with vacuum) to 6.8 min (48 atoms, 49 k-points, cell with vacuum) on 16 vCPUs (AMD EPYC), summing to 22 min.", "r²SCAN single point with band energies, 2 runs (spin-polarised, cell with vacuum): 85 s (24 atoms, 15 k-points, bands at 26 k-points) and 95 s (40 atoms, 9 k-points, bands at 16 k-points) on 16 vCPUs (AMD EPYC).", "r²SCAN single point with band energies (8 atoms, 45 k-points, bands at 1 k-point, spin-polarised): 10 s on 4 vCPUs (AMD EPYC).", "HSE06 single point with band energies (8 atoms, 45 k-points, bands at 4 k-points, spin-polarised): 29 s on 16 vCPUs (AMD EPYC).", "HSE06 single point, 2 runs (spin-polarised, cell with vacuum): 6.3 min (16 atoms, 6 k-points) and 21 min (24 atoms, 4 k-points) on 16 vCPUs (AMD EPYC).", "Together these used 17 vCPU-hours.", "These runs were for 5 cuts of its faces together."]}}